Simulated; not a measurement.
{"formula": "BeO", "space_group": "P6_3mc", "property": "the elastic constants, and the bulk, shear and Young's moduli, in a hybrid", "method": {"name": "small strains in a hybrid, starting from the crystal as relaxed in r²SCANh", "program": "dft", "run_in": "r²SCANh", "as_run": ["The DFT code strained the relaxed crystal in r²SCANh. Its stresses are corrected for a coarse k-mesh by runs of r²SCAN."], "in_general": "The crystal is strained slightly along each independent direction, in the hybrid that relaxed it and its own magnetic order. Each cell's atoms are relaxed on a coarse k-mesh, and r²SCAN's change of stress on a fine one corrects for that, except in a magnetic or correlated insulator, or where a strain nearly closes r²SCAN's gap. The moduli are Hill's means at 0 K. The DFT code relaxes the crystal and each strained cell's atoms, and gives the stresses. Our own scripts combine them and fit the constants."}, "notes": ["The DFT code strained the relaxed crystal in r²SCANh. Its stresses are corrected for a coarse k-mesh by runs of r²SCAN."], "structure": {"cell": {"a": 2.684, "c": 4.359}, "sites": [["Be", "2b", "1/3", "2/3", 0], ["O", "2b", "1/3", "2/3", 0.3778]], "relaxed_in": "r²SCANh", "starting_structure": "a measured one from the Crystallography Open Database"}, "values": {"bulk_modulus_in_GPa": 230, "shear_modulus_in_GPa": 170, "Young's_modulus_in_GPa": 409}, "notes_on_the_results": {"notes": ["Elastic constants in GPa (atoms relaxed under strains of about 1%, x along a and y in the plane of a and b): C₁₁ = 471, C₁₂ = 129, C₁₃ = 90.3, C₃₃ = 511, C₄₄ = 152.", "A polycrystal, by Hill's mean: bulk modulus 230 GPa, shear modulus 170 GPa, Young's modulus 409 GPa, Poisson's ratio 0.20.", "Held at the hybrid's lattice and not its own, and with its atoms relaxed, r²SCAN gives a bulk modulus of 232 GPa and a shear modulus of 169 GPa."]}, "run_times": {"this_calculation": ["r²SCAN relaxation in a fixed cell for the elastic constants, 5 runs (4 atoms, 847 k-points): from 3 s (3 steps) to 10 s (4 steps) on 4 vCPUs (AMD EPYC), summing to 30 s.", "r²SCANh relaxation in a fixed cell for the elastic constants, 4 runs (4 atoms, 144 k-points): from 3 s (1 step) to 9 s (2 steps) on 16 vCPUs (AMD EPYC), summing to 22 s.", "r²SCAN single point for the elastic constants, 8 runs (4 atoms): from 1 s (144 k-points) to 2 s (847 k-points) on 4 vCPUs (AMD EPYC), summing to 10 s.", "Together these used 8.5 vCPU-minutes."]}}